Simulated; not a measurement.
{"formula": "Bi2Ge3O9", "space_group": "P6_3/m", "property": "the elastic constants, and the bulk, shear and Young's moduli", "method": {"name": "small strains, starting from the crystal as relaxed in rev-vdW-DF2", "program": "VASP 6.6.1", "run_in": "rev-vdW-DF2", "as_run": ["VASP strained the relaxed crystal, in rev-vdW-DF2."], "in_general": "The cell is strained slightly along each independent direction, its atoms are relaxed, and the elastic constants are read from the stresses, in the ground state's own method and magnetic order. The moduli are Hill's means for a dense polycrystal at 0 K. They say how a perfect crystal gives at first, and nothing of when it yields or breaks. Our DFT code, VASP or ABINIT gives the forces and stresses, and our own scripts fit the constants to them. Outside our DFT code they also relax the atoms, and they correct VASP's stress for its cutoff."}, "notes": ["VASP strained the relaxed crystal, in rev-vdW-DF2."], "structure": {"cell": {"a": 6.999, "c": 9.994}, "sites": [["Bi", "4f", "1/3", "2/3", 0.029], ["Ge", "6h", 0.2929, 0.0743, 0.25], ["O", "6h", 0.0667, 0.7953, 0.25], ["O", "12i", 0.0736, 0.6462, 0.6024]], "relaxed_in": "rev-vdW-DF2", "starting_structure": "a measured one from the Crystallography Open Database"}, "values": {"bulk_modulus_in_GPa": 50, "shear_modulus_in_GPa": 32, "Young's_modulus_in_GPa": 79}, "notes_on_the_results": {"notes": ["Elastic constants in GPa (atoms relaxed under strains of about 1%, x along a and y in the plane of a and b): C₁₁ = 104, C₁₂ = 20.2, C₁₃ = 32.0, C₃₃ = 77.2, C₄₄ = 26.9.", "A polycrystal, by Hill's mean: bulk modulus 50.2 GPa, shear modulus 31.7 GPa, Young's modulus 78.6 GPa, Poisson's ratio 0.24."]}, "run_times": {"this_calculation": ["The learned potential PET-OMat, finite-difference Hessian to precondition DFT's relaxation, 5 runs (28 atoms): 8 to 14 s each on 4 vCPUs (Intel Xeon), summing to 56 s.", "VASP, rev-vdW-DF2 relaxation in a fixed cell for the elastic constants, 5 runs (28 atoms, 75 k-points): from 4.2 min (2 steps) to 24 min (4 steps) on 32 vCPUs, summing to 64 min.", "Together these used 34 vCPU-hours."]}}